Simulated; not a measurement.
{"formula": "ScZn11", "space_group": "I4_1/amd", "property": "optical response and colour of a metal", "method": {"name": "r²SCAN", "program": "dft", "known_error": "In our tests on 21 metals, its reflectance near 633 nm missed the measured one by 4 percentage points in the median, but by 19 to 28 in copper, TiN and AuAl₂, and in an earlier test by 38 in VN."}, "notes": ["The spectrum is that of independent particles, without local fields or spin–orbit coupling. The free electrons' damping isn't calculated, but taken as 0.1 eV. The transitions between bands are smeared by 0.1 eV, and their lifetimes, which would smooth peaks and dips, are left out.", "A reflectance is a flat surface's at normal incidence, and the colour is that of its mirror reflection in daylight. They and ε are means over polarisations. The film is free-standing and has that mean ε, and the sunlight is AM1.5G. The sphere is far smaller than the wavelength, and a value for a range is a mean over photon energy.", "The lowest plasmon is taken as the first energy at which ε₁ rises through zero with an ε₂ under 2, or under 5 if that zero is sharp. The strongest peak of energy loss can lie far higher. Over 8 eV ε₁ often grazes zero, so the plasmon can be many eV wide, and another zero could have counted. Its energy hasn't been tested against measurement."], "values": {"unscreened_plasma_energy_of_free_electrons_eV": 3.98, "least_unscreened_plasma_energy_over_polarisations_eV": 3.71, "polarisation_of_plasmon_and_onset": "along c", "lowest_plasmon_eV": 12.5, "interband_onset_eV": null, "reflectance_percent": {"450 nm": 69, "550 nm": 68, "633 nm": 66, "650 nm": 65}, "permittivity_at_633_nm": {"ε1": 1.1, "ε2": 47}, "interband_ε2": {"0.5 eV": 77, "0.75 eV": 54, "1 eV": 42, "1.25 eV": 41, "1.5 eV": 39, "2 eV": 46, "3 eV": 24, "5 eV": 3.9}, "colour_CIELAB": {"L*": 86, "a*": -2, "b*": -1, "C*": 2}, "sunlight_absorbed_by_an_opaque_piece_percent": 34, "daylight_through_a_10_nm_film_percent": 8, "width_of_hyperbolic_range_eV": 0.0, "absorption_of_a_small_sphere_in_water_um2_per_um3": {"400 to 700 nm": 7.3, "700 to 1350 nm": 3.2}, "mean_interband_ε2_from_800_to_2500_nm": 48}, "structure": {"origin_choice": 2, "cell": {"a": 10.359, "c": 6.649}, "sites": [["Sc", "4a", 0, 0.75, 0.125], ["Zn", "4b", 0, 0.25, 0.375], ["Zn", "8d", 0, 0, 0.5], ["Zn", "32i", 0.1209, 0.0462, 0.1746]], "relaxed_in": "r²SCAN", "starting_structure": "a calculated one from the Alexandria database"}, "ground_state": {"method": "r²SCAN", "program": "dft", "energy_above_hull_meV_per_atom": 21, "magnetic_order": "none"}, "notes_on_the_results": {"notes": ["The free electrons' plasma energy is 3.98 eV (3.7 across c and 4.5 along c). The plasmon is given for light polarised along c, where the crystal conducts best. That polarisation's ε₁ first rises through zero at 1.05 eV, but with an ε₂ of 36 that is too damped to count as a plasmon. The lowest zero that is sharp, or has little loss, is the plasmon at 12.50 eV.", "For light polarised along c, the ε₂ of the transitions between bands is already over 1 at 0.3 eV, the lowest energy that is looked at, so no onset is given. A clear window, in which it stays under 1 just above the plasmon, is looked for only where the plasmon lies under 5 eV.", "At 633 nm, by axis, ε is 4.6 + 43i across c and −5.8 + 54i along c. Depending on the polarisation, it reflects 64% across c and 70% along c, a contrast of 6 points.", "The absorption of a small sphere of it in water has no strong, clear peak between 0.5 and 5 eV, but rises to 51 μm² per μm³ by 5 eV. The sphere's plasmon needs ε₁ near −3.5 and a small ε₂.", "From 1.88 eV to 2.15 eV, ε₁ is negative for one polarisation and positive for another, and that is the widest of several such stretches. But to count as hyperbolic it has to be larger in size than ε₂ in both, and no such range is 0.05 eV wide. Within that stretch it comes nearest at 1.96 eV, where ε is 4.6 + 43i across c and −5.9 + 54i along c."]}, "run_times": {"this_property": ["r²SCAN single point with independent-particle optics (24 atoms, 180 k-points, 90-point k-mesh for the optics, 265 bands, k·p interpolation between the k-points): 71 s on 16 vCPUs (Intel Xeon)."]}}